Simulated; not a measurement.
{"step": "cyclo[C(CHCH)CH(O)CHCHCHCH]* + O* → cyclo[C(CHC)CH(O)CHCHCHCH]* + OH*", "face": "Ru(10-11)", "about": "Part of a network of reactions for the thermal atomic layer deposition of Ru on itself. The slab was cut from the crystal at rev-vdW-DF2's lattice (a = 2.711, c = 4.276 Å), and is 6.5 Å thick, with its lowest 50% of atoms held. In rev-vdW-DF2 its surface energy is 10% above that of the lowest face that was tried, (0001). In rev-vdW-DF2's tests of this slab with Cl, CO and an adatom, a finer k-mesh than the energies' moved an energy of adsorption by up to 0.02 eV (1.0%), a wider cell (where the site was the same) by 0.008 eV (0.4%), and more held layers by 0.09 eV (4.8%), where the percentages are of those energies' mean size.", "method": "Plane-wave PAW DFT in our DFT code. rev-vdW-DF2 made the structures and vibrations, from starts that learned potentials proposed, and r²SCAN+rVV10, optB88-vdW and RPBE are single points on those structures. optB88-vdW is close kin to rev-vdW-DF2, so their agreement shows little, and RPBE has no dispersion, so it binds large fragments too weakly. A star marks what is adsorbed. Each fragment is alone in its cell on a clean face, where a film that grows is crowded and rough. Energies are electronic, with no zero-point energy unless they say so. The slab is Ru96, with its lowest 48 atoms held, in a cell of 1.59 nm² by 22.5 Å, with a dipole correction. Its k-mesh is 2×2 shifted for structures and 2×2 shifted for energies, which are extrapolated from a Gaussian smearing of 0.2 eV. Each energy had a search for lower electronic states. rev-vdW-DF2's also tested for a magnet, and the other methods have spin only where it found one. Wavenumbers are with the slab held still, so by the reduced mass the stretch of a bond to one of its atoms is too low, by up to about half where that atom is much the lighter. Reactants and products are each at their lowest found, and apart, from runs that aren't among those timed here. Atoms count as bonded within 1.22 times the sum of their covalent radii plus 0.1 Å, and hollows of different stacking aren't told apart.", "search": "The learned potential PET-MAD began 18 scans and 40 guesses with the bonds half made, and refined the lowest, which it also tried at 24 other places. Another learned potential climbed from 32 copies of the lowest tops. DFT tried 4 of the lowest paths, and a lower one may exist. Moves between sites and conformers are taken to be faster than the step. One calculator jumped between all these structures, which is the likely cause of any warning on its trajectory's energy.", "known_errors": ["Against 15 barriers of small molecules on Ru, Rh, Ir and NiAl, derived from measurements (three are those of functionals that match molecular beams, one of them RPBE), the mean absolute error was 0.41 eV (46% of the mean size) in rev-vdW-DF2, 0.50 (55%) in r²SCAN+rVV10, 0.35 (39%) in optB88-vdW and 0.16 (18%) in RPBE. On average rev-vdW-DF2 put the 7 from the gas 0.56 eV (77%) too low, the 5 splittings on the surface 0.29 eV (31%) too low and the 3 recombinations 0.28 eV (22%) too high. In rev-vdW-DF2, 29 differences between them of over 0.2 eV (0.87 on average) were 58% off, and 86% had the right sign. So rev-vdW-DF2 missed our pass mark (0.2 eV and 25%, with differences under 50% off and 85% right in sign). RPBE met it. Trends between faces are barely tested. No measured case had a halogen, a precursor or a large ligand, or was on Mo or a silicide.", "A random 162 steps were searched again on PET-MAD alone, about three times as hard and from another seed. In rev-vdW-DF2 its top was over 0.1 eV lower (about 14% of a typical barrier) in 24, and that much higher in 11. Only 10 of the lower ones were converged saddles that lead to the products, and those were at most 0.5 eV lower.", "As a test of the program alone, VASP made r²SCAN+rVV10 single points on the same structures for 1099 steps of smaller fragments without spin. Its barriers differed from our DFT code's by a mean 0.004 eV (0.6% of their mean size), and by at most 0.03."], "outcome": "The top is a saddle that was converged on DFT's forces, with a negative curvature along its mode. DFT relaxations from its two sides gave the structures before and after it. Those could stop at 0.05 eV/Å, so either may be a shelf and no true minimum.", "top_above_the_reactants_eV": {"rev-vdW-DF2": 1.26, "r²SCAN+rVV10": 1.31, "optB88-vdW": 1.28, "RPBE": 1.26, "range": "0.05 eV, 4% of their mean size (0.05 eV without RPBE)"}, "reaction_energy_eV": {"rev-vdW-DF2": 0.17, "r²SCAN+rVV10": 0.11, "optB88-vdW": 0.2, "RPBE": 0.17, "range": "0.09 eV, 55% of their mean size (0.09 eV without RPBE)", "signs": "agree"}, "rates": {"about": "By transition-state theory, at kT/h over the highest in free energy of the top and the two sides, with no tunnelling, diffusion or count of equivalent paths. Where two fragments meet, a constant is per site, and is to be multiplied by both coverages. The adsorbate's atoms vibrate harmonically on a rigid slab, with imaginary modes and those under 50 cm⁻¹ raised to that, which understates the entropy of what is loosely bound.", "°C": [200, 300, 400], "forward": {"rev-vdW-DF2_zero_point_change_to_the_top_eV": -0.12, "rev-vdW-DF2_prefactor_over_the_top_at_300_°C_per_s": "3.6e+12", "log10_rate_constant_per_s": {"rev-vdW-DF2": [0.4, 2.6, 4.1], "r²SCAN+rVV10": [-0.1, 2.1, 3.7], "optB88-vdW": [0.2, 2.4, 3.9], "RPBE": [0.4, 2.5, 4.0], "range": [0.5, 0.5, 0.4], "range_without_RPBE": [0.5, 0.5, 0.4]}}, "backward": {"rev-vdW-DF2_zero_point_change_to_the_top_eV": -0.15, "rev-vdW-DF2_prefactor_over_the_top_at_300_°C_per_s": "1.3e+12", "log10_rate_constant_per_s": {"rev-vdW-DF2": [2.2, 3.9, 5.1], "r²SCAN+rVV10": [0.9, 2.8, 4.2], "optB88-vdW": [2.3, 4.0, 5.2], "RPBE": [2.1, 3.8, 5.1], "range": [1.4, 1.2, 1.0], "range_without_RPBE": [1.4, 1.2, 1.0]}}}, "in_rev-vdW-DF2": {"apart": {"cyclo[C(CHCH)CH(O)CHCHCHCH]*": "C to 2 Ru (×2); C to 1 Ru (×5); O to 2 Ru", "O*": "O to 3 Ru", "cyclo[C(CHC)CH(O)CHCHCHCH]*": "C to 4 Ru; C to 1 Ru (×5); C to 2 Ru; O to 2 Ru", "OH*": "O to 3 Ru"}, "along_the_path": {"before": {"eV_against_the_top_on_the_structures_mesh": -0.7, "parting_C1–H2_Å": 1.1, "forming_H2–O17_Å": 2.25, "bonded": "C to 2 Ru (×3); C to 1 Ru (×4); O to 2 Ru (×2)"}, "top": {"eV_against_the_top_on_the_structures_mesh": 0.0, "parting_C1–H2_Å": 1.39, "forming_H2–O17_Å": 1.24, "bonded": "C to 2 Ru (×3); C to 1 Ru (×4); O to 2 Ru (×2)"}, "after": {"eV_against_the_top_on_the_structures_mesh": -0.41, "parting_C1–H2_Å": 2.29, "forming_H2–O17_Å": 0.98, "bonded": "C to 2 Ru (×3); C to 1 Ru (×4); O to 2 Ru (×2)"}}, "at_the_top": {"bonds_to_the_slab_Å": {"C1–Ru(s)": [1.98, 2.07], "C3–Ru(s)": [2.32], "C5–Ru(s)": [2.13], "C6–Ru(s)": [2.27, 2.29], "C8–Ru(s)": [2.32, 2.42], "C10–Ru(s)": [2.18], "C12–Ru(s)": [2.18], "O16–Ru(s)": [2.05, 2.17], "O17–Ru(s)": [2.0, 2.0]}, "own_bonds_Å": {"C1–H2": 1.39, "C1–C3": 1.42, "C3–C5": 1.48, "C5–C6": 1.46, "C6–C8": 1.48, "C8–C10": 1.44, "C10–C12": 1.46, "C5–C14": 1.52, "C12–C14": 1.52, "C14–O16": 1.47, "H2–O17": 1.24}, "bader_charge_e": -2.01, "bader_charges_e": {"C1": -0.51, "C3": -0.09, "C5": -0.1, "C6": -0.18, "C8": -0.16, "C10": -0.11, "C12": -0.13, "C14": 0.44, "O16": -0.92, "O17": -0.9}, "work_function_eV": {"clean": 5.2, "with_it": 4.69}, "d_band_centre_of_the_bonded_atoms_when_clean_eV": -1.37, "largest_move_of_a_slab_atom_Å": 0.21, "wavenumbers_cm-1": "1478i 157 172 222 291 295 325 335 353 364 403 425 438 478 501 510 521 535 544 587 653 715 771 777 828 858 865 890 916 932 998 1033 1070 1101 1112 1147 1194 1220 1222 1239 1273 1305 1332 1346 1366 2570 2754 2856 2983 2998 3050", "structure_Å": "C1 0.00 0.00 1.43; H2 -0.88 -1.05 1.66; C3 1.33 -0.06 1.92; H4 1.57 -0.87 2.62; C5 2.38 0.98 1.80; C6 2.01 2.37 1.58; H7 0.97 2.64 1.96; C8 3.01 3.45 1.68; H9 2.64 4.43 2.09; C10 4.38 3.13 1.95; H11 5.01 3.91 2.39; C12 4.79 1.74 2.11; H13 5.70 1.59 2.70; C14 3.75 0.65 2.37; H15 3.67 0.36 3.44; O16 4.37 -0.47 1.66; O17 -1.63 -2.00 1.41; Ru(s) 0.92 -0.87 -0.22; Ru(s) -1.18 0.89 0.11; Ru(s) 2.58 1.21 -0.30; Ru(s) 0.50 2.98 -0.01; Ru(s) 4.35 3.34 -0.21; Ru(s) 2.26 5.05 0.01; Ru(s) 5.27 0.83 0.18; Ru(s) 3.48 -1.32 0.03; Ru(s) -0.88 -2.96 -0.17; Ru(s) -2.95 -1.26 0.10"}}, "notes": ["Whatever has over nine atoms other than H is in a wider cell than the rest. Each energy is taken against its own cell's clean slab."], "run_times": ["a search for a fragment's poses with the learned potential PET-MAD (112 atoms): 654 s on 16 vCPUs (Intel Xeon).", "a search for a step's saddles with the learned potential PET-MAD (113 atoms): 2,154 s on 16 vCPUs (AMD EPYC).", "rev-vdW-DF2 search for a saddle and its ends in our DFT code, with the learned potential PET-MAD choosing the steps, 2 runs (113 atoms): 887 to 7,175 s each on 16 vCPUs (AMD EPYC, Intel Xeon).", "rev-vdW-DF2 relaxation of a slab in our DFT code (96 atoms): 107 s on 16 vCPUs (Intel Xeon).", "rev-vdW-DF2 single point on a slab in our DFT code, with a search for lower electronic states, 3 runs (96 to 113 atoms): 80 to 923 s each on 16 vCPUs (Intel Xeon).", "r²SCAN+rVV10 single point on a slab in our DFT code, with a search for lower electronic states, 2 runs (96 to 113 atoms): 269 to 357 s each on 16 vCPUs (AMD EPYC, Intel Xeon).", "optB88-vdW single point on a slab in our DFT code, with a search for lower electronic states, 2 runs (96 to 113 atoms): 49 to 59 s each on 16 vCPUs (AMD EPYC).", "RPBE single point on a slab in our DFT code, with a search for lower electronic states, 2 runs (96 to 113 atoms): 49 to 54 s each on 16 vCPUs (AMD EPYC).", "searches for saddles and their ends with a learned potential, and not DFT (113 atoms): 19 s on one shared H100.", "rev-vdW-DF2 force constants of an adsorbate by finite differences in our DFT code, 3 runs (113 atoms): 1,389 to 4,306 s each on 16 vCPUs (Intel Xeon)."]}